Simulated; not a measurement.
{"formula": "La3Pd4Ga7", "space_group": "C2/m", "property": "electric field gradients and quadrupole couplings", "method": {"name": "r²SCAN", "program": "our DFT code", "known_error": "In our tests on 74 crystals, 83 quadrupole couplings of various elements lay typically 10% from the measured ones, and within 25% four times in five, though small ones can be far off."}, "notes": ["The gradients are for atoms at rest. Vzz is the tensor's principal value of largest size. A coupling is the size of eQVzz/h, for the isotope's tabulated quadrupole moment Q (Stone, IAEA, INDC(NDS)-0833, 2021). A site's number counts its element's sites in the structure's order."], "caution": "Some of these results are doubtful; see the notes after them.", "values": {"sites": {"La1": {"Vzz_1e21_V_per_m2": -7.49, "asymmetry": 0.53, "isotope": "139La", "quadrupole_coupling_size_MHz": 37.3, "highest_NQR_line_MHz": 7.75}, "La2": {"Vzz_1e21_V_per_m2": -5.13, "asymmetry": 0.9, "isotope": "139La", "quadrupole_coupling_size_MHz": 25.5, "highest_NQR_line_MHz": 5.0}, "Pd1": {"Vzz_1e21_V_per_m2": 12.8, "asymmetry": 0.38, "isotope": "105Pd", "quadrupole_coupling_size_MHz": 204, "highest_NQR_line_MHz": 59.6}, "Pd2": {"Vzz_1e21_V_per_m2": 5.0, "asymmetry": 0.66, "isotope": "105Pd", "quadrupole_coupling_size_MHz": 79.7, "highest_NQR_line_MHz": 22.3}, "Ga1": {"Vzz_1e21_V_per_m2": -6.28, "asymmetry": 0.19, "Vzz_axis": "at 50° to its shortest bond (to Pd)", "isotope": "69Ga", "quadrupole_coupling_size_MHz": 25.9, "highest_NQR_line_MHz": 13.0}, "Ga2": {"Vzz_1e21_V_per_m2": 7.74, "asymmetry": 0.27, "Vzz_axis": "at 84° to its shortest bond (to Pd)", "isotope": "69Ga", "quadrupole_coupling_size_MHz": 32.0, "highest_NQR_line_MHz": 16.2}, "Ga3": {"Vzz_1e21_V_per_m2": 6.07, "asymmetry": 0.16, "Vzz_axis": "towards a neighbouring Pd", "isotope": "69Ga", "quadrupole_coupling_size_MHz": 25.1, "highest_NQR_line_MHz": 12.6}, "Ga4": {"Vzz_1e21_V_per_m2": -6.33, "asymmetry": 0.11, "Vzz_axis": "at 15° to its shortest bond (to Pd)", "isotope": "69Ga", "quadrupole_coupling_size_MHz": 26.2, "highest_NQR_line_MHz": 13.1}}}, "structure": {"cell": {"a": 15.885, "b": 4.453, "c": 9.346, "beta": 123.55}, "sites": [["La", "2a", 0, 0, 0], ["La", "4i", 0.3088, 0, 0.306], ["Pd", "4i", 0.1236, 0, 0.8545], ["Pd", "4i", 0.3426, 0, 0.7098], ["Ga", "2c", 0, 0, 0.5], ["Ga", "4i", 0.1509, 0, 0.4256], ["Ga", "4i", 0.325, 0, 0.9707], ["Ga", "4i", 0.501, 0, 0.7132]], "relaxed_in": "r²SCAN", "starting_structure": "a guess, made by putting other elements into a known structure and scaling its cell"}, "ground_state": {"method": "r²SCAN", "program": "our DFT code", "energy_above_hull_meV_per_atom": 61, "magnetic_order": "none"}, "notes_on_the_results": {"notes": ["By Löwdin's projections, Ga1's p orbital along the axis of Vzz holds 0.79 electrons, and the two across it 0.65 each on average; Ga2's p orbital along the axis of Vzz holds 0.60 electrons, and the two across it 0.76 each on average; Ga4's p orbital along the axis of Vzz holds 0.78 electrons, and the two across it 0.67 each on average. These counts move charge from anions to cations, so they compare only between sites with like neighbours, and to about 0.03 electron. In our tests an imbalance of under 0.2 electron followed the gradient poorly.", "The gradient at Pd1 and Pd2 is what is left of large parts that cancel. In our repeats of gradients over 0.3 × 10²¹ V/m² that passed our other checks, our DFT code's and VASP's sizes differed by over a quarter at 3 of 36 sites of Pd and 12 of 55 of Pt.", "At La1, La2, Pd1 and Pd2, a coarser mesh of k-points may change the gradient by up to a quarter, or by 0.04 × 10²¹ V/m² where it is small.", "Where the asymmetry is near 1, Vzz's sign and axis say little."]}, "run_times": {"this_property": ["Our DFT code, r²SCAN single point with electric field gradients, 2 runs (14 atoms): 38 s (360 k-points) and 45 s (675 k-points) on 16 vCPUs (Intel Xeon).", "Our DFT code, r²SCAN single point (14 atoms, 360 k-points): 42 s on 16 vCPUs (Intel Xeon).", "Together these used 33 vCPU-minutes."]}}